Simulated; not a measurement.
{"formula": "Sn3Br5F", "space_group": "C2/m", "property": "orbital make-up of the electronic states", "method": {"name": "r²SCAN+rVV10, with Löwdin's projections of the states", "program": "our DFT code", "known_error": "In our tests on 61 crystals, our DFT code and VASP agreed within 0.05 eV on a centre and 1 point on a share nine times in ten, but another choice of orbitals often changes a share by 10 to 60% of itself, and typically moves a centre by 0.1 eV, or by 0.3 for an early metal's d and 0.7 for a metal's p."}, "notes": ["Our DFT code projects the states on free atoms' orbitals, made orthogonal by Löwdin's method, and our own script averages over energy, so counts and shares are approximate.", "A shell's centre is the mean energy of the middle 80% of its filled states, over all its element's atoms, and its marks are the means around their 10% and 90% points. Its count includes its share of the bonds, so a formally empty shell has one too.", "What a shell has below the lowest energy that is counted, as in the 2s bands of N, O and F, is left out, so its count can be short.", "Energies are from the valence-band top, and states are counted down to −12 eV, or −17 for Sn 5s. A shell may have gaps between its marks, so its centre is a mean and needn't be a level. Weight in a distant band can pull a mark far out, and the centre too.", "The shares of the highest filled and the lowest empty state are means over any states that are degenerate with them. Those within 0.3 eV can differ, since a flatter band nearby can outweigh that state.", "The rest of the states lies in shells that aren't named, such as most elements' outer s, or in no orbital, as between the atoms.", "These states are calculated without spin–orbit coupling, which would split Br 4p and Sn 5p.", "The remaining notes are on the crystal's structure and ground state.", "The gap of a halide in r²SCAN+rVV10 is typically 25 to 35% too narrow, by our tests."], "caution": "The crystal's structure or ground state is in some doubt; see the notes after the results.", "values": {"filled_shells": {"Sn 5s": {"electrons_per_atom": 1.9, "centre_eV": -5.11, "lower_mark_eV": -7.6, "upper_mark_eV": -0.5}, "Sn 5p": {"electrons_per_atom": 1.1, "centre_eV": -3.42, "lower_mark_eV": -4.9, "upper_mark_eV": -1.5}, "Br 4p": {"electrons_per_atom": 5.4, "centre_eV": -2.42, "lower_mark_eV": -4.5, "upper_mark_eV": -1.0}, "F 2p": {"electrons_per_atom": 5.6, "centre_eV": -4.71, "lower_mark_eV": -6.8, "upper_mark_eV": -3.3}}, "shares_within_0.3_eV_of_the_valence_band_top_percent": {"Br 4p": 62, "Sn 5s": 29, "Sn 5p": 6, "F 2p": 1, "the rest": 2}, "shares_within_0.3_eV_of_the_conduction_band_bottom_percent": {"Sn 5p": 81, "Br 4p": 7, "F 2p": 1, "Sn 5s": 1, "the rest": 10}, "shares_of_the_highest_filled_state_percent": {"Br 4p": 56, "Sn 5s": 32, "Sn 5p": 9, "the rest": 2}, "shares_of_the_lowest_empty_state_percent": {"Sn 5p": 81, "Br 4p": 9, "the rest": 9}}, "structure": {"cell": {"a": 12.759, "b": 9.795, "c": 9.748, "beta": 108.75}, "sites": [["Sn", "2a", 0, 0, 0], ["Sn", "2c", 0, 0, 0.5], ["Sn", "4i", 0.2582, 0, 0.3755], ["Sn", "4i", 0.3452, 0, 0.8283], ["Br", "4g", 0, 0.2926, 0], ["Br", "4i", 0.2409, 0, 0.0847], ["Br", "4i", 0.4715, 0, 0.6581], ["Br", "8j", 0.1801, 0.1985, 0.6351], ["F", "4i", 0.0718, 0, 0.2898]], "relaxed_in": "r²SCAN+rVV10", "starting_structure": "a calculated one from the Alexandria database"}, "ground_state": {"method": "r²SCAN+rVV10", "program": "our DFT code", "energy_above_hull_meV_per_atom": 122, "magnetic_order": "none"}, "notes_on_the_results": {"notes": ["The remaining notes are on the crystal's structure and ground state.", "The crystal's relaxation moved far from the starting structure."]}, "run_times": {"this_property": ["Our DFT code, r²SCAN+rVV10 single point with density of states (18 atoms, 48 k-points, 384-point k-mesh for the density of states): 65 s on 16 vCPUs (Intel Xeon)."]}}